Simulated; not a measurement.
{"formula": "KMg4AsP2", "space_group": "P4/mmm", "property": "band gap", "method": {"name": "HSE06, without phonons or spin–orbit coupling, but for the values that name the coupling", "program": "dft", "known_error": "In our tests on 150 semiconductors to which it gave 1 to 4 eV, HSE06 missed the measured gap by 0.3 eV on average, and was up to about 1 eV too narrow in ionic ones."}, "notes": ["HSE06's band edges were sought on its k-mesh, at points where the ground state's bands lie at or near their edges, and where its own levels pointed to a narrower gap. So a place that symmetry doesn't fix is usually taken from those bands, and is only rough.", "Coordinates of k are in the reciprocal axes of the conventional cell."], "structure": {"cell": {"a": 4.375, "c": 10.229}, "sites": [["K", "1a", 0, 0, 0], ["Mg", "4i", 0, 0.5, 0.3348], ["As", "1b", 0, 0, 0.5], ["P", "2h", 0.5, 0.5, 0.2118]], "relaxed_in": "r²SCAN", "starting_structure": "a calculated one from the Alexandria database"}, "values": {"band_gap_eV": 1.7, "gap_type": "indirect", "valence_top_at": "near k = (0.12, 0.13, 0)", "conduction_bottom_at": "M", "least_direct_gap_eV": 2.11, "least_direct_gap_at": "Γ", "band_gap_with_spin_orbit_eV": 1.7}, "ground_state": {"method": "r²SCAN", "program": "dft", "energy_above_hull_meV_per_atom": 59, "band_gap_eV": 1.42, "magnetic_order": "none"}, "notes_on_the_results": {"notes": ["Spin–orbit coupling doesn't change the gap in r²SCAN on this structure, and so is taken not to change HSE06's."]}, "run_times": {"this_property": ["HSE06 single point with band energies (8 atoms, 72 k-points, bands at 4 k-points): 12 s on 16 vCPUs (Intel Xeon).", "r²SCAN+SOC single point with band energies (8 atoms, 64 k-points, with a search for the band edges over many further k-points): 11 s on 16 vCPUs (Intel Xeon).", "Together these used 6.1 vCPU-minutes.", "Of these, the runs added for a study of the band edges with spin–orbit coupling (methods run: r²SCAN+SOC) used 2.9 vCPU-minutes.", "A calculation may also rest on runs that weren't added for it."]}}